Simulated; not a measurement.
{"material": "amorphous SiO₂/largely crystalline HfO₂ with an oxide layer of 75% La and 25% Ga", "family": "dipole layers between amorphous silica and largely crystalline hafnia", "design": {"dopant": "La", "codopant": "Ga", "share": 25}, "added_cations_1e14_per_cm2": {"Ga": 1.81, "La": 5.44}, "method": "Learned potentials made this structure. NEP89 quenched the two films, and PET-MAD relaxed them, and then, with every mass set to 25 u, melted the middle of the stack at 5000 K, held it at 3200 K for 4.5 ps, cooled it to 1400 K in 9 ps and then to 100 K, and relaxed it. r²SCAN at 500 eV (PAW, Γ point, dipole correction) then relaxed it for up to 12 steps, towards 0.12 eV/Å. Atoms tagged 0 stayed where the potentials put them, and those tagged 2 moved as one body. The undoped stacks' and crystalline oxides' values were calculated beforehand in the DFT code, with the same PAW files. A threshold shift is the vacuum step of a blank, which is the same stack with a layer of HfO₂, less this stack's.", "check_against_measurements": "This method missed its check: for six elements, differences between mean shifts were 0.32 V off, where 0.25 was allowed and predicting no change gives 0.44. That supports a large change's direction, and not its size. The other quantities are unchecked. No measured shift was compared for Ga.", "limits": "There is no silicon channel, gate metal or fixed charge, and the layer was put at the interface by hand. The potentials have no explicit long-range electrostatics. PET-MAD's energies favour large dipoles more than r²SCAN's do, so it probably exaggerates differences between layers. The slab's free faces can set its gap. The melt's height is fixed by an assumed volume for each oxide, which the added thickness mostly repeats.", "note": "This is one small glass. Its step scatters from glass to glass by 0.6 to 1.2 V, depending on the layer, so only the mean of many is a prediction. A state's shares are as the DFT code divides it among the atoms, and another division would give other shares.", "zero_of_the_shifts": "The blank only adds HfO₂ to HfO₂, which should shift nothing, yet its vacuum step lies 0.26 ± 0.05 V from that of the stack with no layer, for an unknown cause. So the zero of these shifts is unsure by about that much, and those from the blank were mostly more negative than the measured ones.", "threshold_shift_of_all_cells_V": {"mean": -0.557, "standard_error": 0.062, "cells": 128, "mean_from_the_stack_with_no_layer": -0.292}, "r2SCAN": {"vacuum_step_hafnia_less_silica_eV": -0.847, "slab_gap_eV": 4.208, "highest_filled_state_shares": {"O": 0.94, "Si": 0.0, "Hf": 0.03, "La": 0.01, "Ga": 0.02}, "lowest_empty_state_shares": {"O": 0.49, "Si": 0.02, "Hf": 0.26, "La": 0.16, "Ga": 0.07}, "threshold_shift_V": -0.843, "largest_force_left_eV_per_angstrom": 0.082, "dopants": {"Ga": {"effective_coordination_number": 4.38, "oxygen_bond_angstrom": 1.886, "share_of_its_oxygens_on_Si": 0.11, "share_of_its_oxygens_on_Hf": 0.56}, "La": {"effective_coordination_number": 5.72, "oxygen_bond_angstrom": 2.447, "share_of_its_oxygens_on_Si": 0.2, "share_of_its_oxygens_on_Hf": 0.68}}, "Si_O_Si_bridges": 46, "oxygens_on_one_Si": 4, "O_O_bonds": 0}, "structure_from_the_learned_potentials": {"cell_angstrom": [10.5, 10.5, 29.0], "elements": "O O O O O O O O O Si O O Si Si O Si Si Si O O O O O O O Si O O O O O Si O O O O O O O O O O Si Si Si O Si O O O Si O O O Si Si O O Si Si Si O Si O Si Si O O Si O Si Si O Hf O O O O O O O Hf Hf O O O Hf Hf O Hf O O O Hf Hf O Hf O O O Hf O O O O O O Hf O O O O Hf O O Hf O Hf Hf O O O O Hf O Hf O O O O O Hf O Hf Hf O Hf Hf O Hf O Hf O O O O O O O O O O La O O Ga La O La Ga La La O La", "tags": "10010001001010111010110111011000110111100011001000000010111011111011000022212112122111212112221111111212121121222111112212211211122222122122212211111111111111111111", "positions_angstrom": [[3.104, 2.058, 10.066], [7.977, 2.748, 6.696], [0.426, 9.484, 7.279], [2.196, 9.452, 11.949], [2.584, 2.646, 5.569], [4.185, 0.449, 6.03], [9.515, 9.741, 5.092], [1.652, 5.851, 9.718], [2.039, 4.202, 7.595], [7.746, 1.691, 7.892], [10.254, 10.127, 12.07], [6.371, 1.012, 7.435], [2.602, 0.7, 9.235], [0.568, 9.525, 5.652], [5.57, 6.387, 13.377], [5.405, 5.745, 9.459], [1.449, 5.671, 11.311], [9.56, 9.828, 8.066], [6.007, 9.986, 10.228], [1.297, 8.131, 5.155], [8.542, 6.23, 9.894], [3.526, 9.889, 9.573], [8.597, 4.931, 5.455], [8.767, 7.987, 11.766], [7.435, 1.808, 9.509], [2.644, 2.663, 11.507], [0.085, 3.268, 6.067], [6.04, 3.785, 13.195], [5.475, 5.176, 10.972], [8.351, 9.051, 7.311], [9.152, 0.88, 7.896], [5.559, 10.349, 6.688], [0.762, 8.078, 13.833], [10.381, 5.81, 11.729], [2.138, 6.81, 7.331], [1.188, 0.308, 9.927], [9.444, 9.362, 9.622], [5.457, 1.285, 14.218], [1.938, 4.133, 11.618], [9.245, 4.48, 8.039], [2.243, 1.184, 7.721], [7.773, 6.522, 7.406], [8.877, 6.391, 11.463], [2.175, 8.195, 12.998], [9.147, 3.828, 6.531], [1.614, 5.299, 5.272], [5.342, 2.328, 13.004], [8.038, 7.598, 5.069], [1.598, 0.23, 5.319], [6.657, 4.666, 8.666], [1.607, 3.85, 6.077], [4.051, 5.562, 8.589], [10.165, 6.702, 6.435], [6.602, 9.758, 5.548], [6.807, 0.826, 10.66], [1.216, 6.734, 5.996], [1.46, 1.651, 12.056], [7.803, 5.531, 12.28], [4.969, 9.055, 9.441], [2.69, 1.112, 6.152], [6.19, 5.248, 12.479], [2.29, 6.775, 12.152], [9.058, 9.47, 11.194], [5.322, 7.448, 9.684], [1.175, 0.112, 11.539], [8.066, 5.465, 8.586], [3.768, 2.64, 12.637], [7.962, 0.101, 11.539], [8.619, 6.443, 6.033], [5.19, 9.317, 7.92], [2.451, 5.576, 8.343], [8.099, 9.102, 5.699], [5.601, 3.902, 22.113], [4.131, 7.402, 23.501], [2.836, 2.156, 23.876], [4.309, 5.651, 19.851], [5.278, 9.152, 23.926], [0.035, 2.459, 16.609], [9.486, 5.788, 20.379], [8.13, 3.904, 21.923], [4.606, 0.524, 18.048], [6.718, 5.652, 22.404], [1.467, 2.155, 22.401], [2.259, 3.864, 18.133], [7.271, 2.21, 20.066], [5.526, 9.304, 16.212], [1.468, 9.154, 22.398], [3.098, 7.362, 19.68], [0.029, 2.152, 23.927], [3.199, 0.393, 19.769], [6.951, 5.634, 20.234], [2.836, 9.157, 23.873], [2.834, 5.658, 23.875], [4.131, 0.402, 23.503], [8.384, 4.17, 19.851], [5.249, 5.252, 16.413], [3.338, 3.833, 19.89], [9.416, 9.075, 19.927], [9.69, 4.893, 15.521], [4.258, 9.142, 19.759], [5.689, 9.076, 18.276], [2.881, 7.404, 21.916], [6.97, 7.417, 18.209], [5.276, 5.652, 23.926], [1.787, 2.248, 20.276], [8.085, 5.655, 23.88], [4.393, 2.055, 20.113], [8.754, 3.475, 16.475], [0.351, 3.905, 22.114], [4.451, 7.358, 17.989], [0.352, 7.404, 22.113], [0.029, 9.154, 23.926], [9.382, 7.404, 23.506], [7.169, 0.125, 18.183], [2.981, 2.564, 15.565], [5.927, 1.989, 18.463], [6.897, 9.096, 20.254], [8.272, 0.207, 19.866], [4.13, 3.901, 23.504], [8.131, 0.404, 21.922], [1.712, 7.011, 18.265], [8.087, 2.156, 23.881], [8.132, 7.403, 21.922], [0.803, 2.319, 18.435], [1.786, 5.54, 20.313], [6.718, 2.154, 22.406], [1.808, 9.175, 20.19], [7.521, 4.44, 18.053], [8.788, 2.296, 14.818], [2.881, 0.404, 21.917], [5.603, 0.404, 22.114], [9.384, 0.402, 23.505], [0.352, 0.404, 22.11], [1.466, 5.655, 22.4], [5.779, 5.704, 18.349], [5.278, 2.153, 23.931], [6.719, 9.153, 22.403], [3.517, 4.141, 16.537], [5.605, 7.403, 22.113], [9.381, 3.903, 23.508], [8.087, 9.156, 23.879], [8.329, 7.401, 19.748], [2.878, 3.904, 21.919], [0.028, 5.654, 23.928], [1.708, 8.967, 16.246], [3.37, 8.558, 13.99], [2.586, 5.585, 15.582], [6.962, 2.295, 16.769], [10.066, 4.02, 18.661], [4.806, 3.697, 18.279], [5.923, 1.729, 11.614], [9.396, 9.588, 15.847], [0.602, 6.65, 15.958], [9.826, 1.092, 19.002], [2.013, 0.683, 18.12], [0.458, 9.586, 14.952], [7.466, 0.447, 15.456], [9.704, 7.026, 18.147], [4.701, 7.201, 15.263], [0.382, 5.822, 19.097], [0.433, 9.301, 18.172], [0.634, 2.674, 14.393], [1.344, 0.579, 14.481], [3.44, 0.219, 15.663]]}, "structure_after_r2SCAN": {"cell_angstrom": [10.5, 10.5, 29.0], "elements": "O O O O O O O O O Si O O Si Si O Si Si Si O O O O O O O Si O O O O O Si O O O O O O O O O O Si Si Si O Si O O O Si O O O Si Si O O Si Si Si O Si O Si Si O O Si O Si Si O Hf O O O O O O O Hf Hf O O O Hf Hf O Hf O O O Hf Hf O Hf O O O Hf O O O O O O Hf O O O O Hf O O Hf O Hf Hf O O O O Hf O Hf O O O O O Hf O Hf Hf O Hf Hf O Hf O Hf O O O O O O O O O O La O O Ga La O La Ga La La O La", "tags": "10010001001010111010110111011000110111100011001000000010111011111011000022212112122111212112221111111212121121222111112212211211122222122122212211111111111111111111", "positions_angstrom": [[3.118, 2.019, 10.071], [7.977, 2.748, 6.696], [0.426, 9.484, 7.279], [2.241, 9.42, 11.951], [2.584, 2.646, 5.569], [4.185, 0.449, 6.03], [9.515, 9.741, 5.092], [1.657, 5.824, 9.718], [2.039, 4.202, 7.595], [7.746, 1.691, 7.892], [10.286, 10.064, 12.069], [6.371, 1.012, 7.435], [2.595, 0.676, 9.235], [0.568, 9.525, 5.652], [5.69, 6.409, 13.372], [5.405, 5.745, 9.464], [1.487, 5.639, 11.312], [9.56, 9.828, 8.066], [5.966, 10.012, 10.232], [1.297, 8.131, 5.155], [8.567, 6.226, 9.884], [3.5, 9.848, 9.546], [8.597, 4.931, 5.455], [8.785, 7.945, 11.772], [7.438, 1.802, 9.506], [2.666, 2.62, 11.515], [0.085, 3.268, 6.067], [6.022, 3.789, 13.207], [5.493, 5.18, 10.976], [8.351, 9.051, 7.311], [9.152, 0.88, 7.896], [5.559, 10.349, 6.688], [0.865, 8.03, 13.851], [10.419, 5.784, 11.718], [2.138, 6.81, 7.331], [1.189, 0.281, 9.938], [9.466, 9.32, 9.607], [5.539, 1.276, 14.24], [1.985, 4.104, 11.627], [9.245, 4.48, 8.039], [2.243, 1.184, 7.721], [7.773, 6.522, 7.406], [8.911, 6.35, 11.454], [2.262, 8.153, 12.997], [9.147, 3.828, 6.531], [1.614, 5.299, 5.272], [5.378, 2.307, 13.022], [8.038, 7.598, 5.069], [1.598, 0.23, 5.319], [6.657, 4.666, 8.666], [1.607, 3.85, 6.077], [4.051, 5.562, 8.589], [10.165, 6.702, 6.435], [6.602, 9.758, 5.548], [6.824, 0.813, 10.661], [1.216, 6.734, 5.996], [1.469, 1.62, 12.061], [7.856, 5.448, 12.251], [4.959, 9.05, 9.442], [2.69, 1.112, 6.152], [6.232, 5.234, 12.473], [2.346, 6.739, 12.135], [9.089, 9.423, 11.182], [5.326, 7.447, 9.68], [1.204, 0.072, 11.552], [8.066, 5.465, 8.586], [3.792, 2.562, 12.644], [7.987, 0.052, 11.495], [8.619, 6.443, 6.033], [5.19, 9.317, 7.92], [2.451, 5.576, 8.343], [8.099, 9.102, 5.699], [5.878, 3.808, 22.139], [4.408, 7.309, 23.526], [3.112, 2.062, 23.902], [4.564, 5.568, 19.866], [5.555, 9.058, 23.952], [0.173, 2.29, 16.665], [9.735, 5.709, 20.412], [8.408, 3.81, 21.949], [4.836, 0.446, 18.078], [6.994, 5.558, 22.43], [1.744, 2.062, 22.427], [2.496, 3.773, 18.157], [7.521, 2.129, 20.095], [5.728, 9.234, 16.225], [1.745, 9.06, 22.424], [3.363, 7.287, 19.71], [0.306, 2.058, 23.953], [3.447, 0.32, 19.791], [7.205, 5.542, 20.25], [3.113, 9.063, 23.899], [3.112, 5.565, 23.9], [4.408, 0.309, 23.529], [8.631, 4.083, 19.87], [5.458, 5.198, 16.42], [3.588, 3.753, 19.914], [9.653, 8.984, 19.949], [10.016, 4.721, 15.529], [4.52, 9.069, 19.79], [5.929, 8.996, 18.299], [3.158, 7.31, 21.942], [7.209, 7.334, 18.223], [5.553, 5.558, 23.952], [2.054, 2.147, 20.292], [8.362, 5.562, 23.906], [4.657, 1.974, 20.142], [8.945, 3.362, 16.472], [0.628, 3.811, 22.14], [4.688, 7.289, 18.015], [0.629, 7.311, 22.139], [0.306, 9.06, 23.952], [9.659, 7.31, 23.532], [7.397, 0.052, 18.214], [3.14, 2.517, 15.589], [6.154, 1.899, 18.511], [7.151, 9.001, 20.275], [8.515, 0.125, 19.892], [4.407, 3.808, 23.53], [8.408, 0.31, 21.947], [1.951, 6.95, 18.319], [8.364, 2.062, 23.907], [8.41, 7.309, 21.948], [1.039, 2.229, 18.459], [2.05, 5.439, 20.338], [6.995, 2.061, 22.432], [2.078, 9.1, 20.22], [7.782, 4.377, 18.062], [8.962, 2.237, 14.809], [3.158, 0.311, 21.943], [5.88, 0.311, 22.14], [9.661, 0.309, 23.53], [0.629, 0.31, 22.136], [1.743, 5.562, 22.426], [6.023, 5.626, 18.358], [5.555, 2.059, 23.956], [6.996, 9.06, 22.429], [3.733, 4.073, 16.564], [5.882, 7.309, 22.139], [9.658, 3.81, 23.533], [8.364, 9.063, 23.905], [8.57, 7.312, 19.765], [3.155, 3.811, 21.945], [0.305, 5.561, 23.954], [1.857, 8.89, 16.249], [3.484, 8.485, 13.966], [2.766, 5.51, 15.643], [7.167, 2.217, 16.801], [10.334, 3.928, 18.732], [5.05, 3.62, 18.295], [5.996, 1.738, 11.641], [9.532, 9.546, 15.845], [0.769, 6.581, 15.992], [10.092, 1.01, 19.1], [2.26, 0.602, 18.118], [0.603, 9.54, 14.98], [7.609, 0.349, 15.469], [9.94, 6.925, 18.164], [4.829, 7.159, 15.3], [0.634, 5.743, 19.145], [0.698, 9.22, 18.25], [0.817, 2.643, 14.445], [1.512, 0.509, 14.477], [3.59, 0.182, 15.691]]}, "run_times": ["melt and quench of 2 cells with the learned potential PET-MAD, 64 runs (164 atoms): 2,234 to 7,259 s each on 4 vCPUs (AMD EPYC, Intel Xeon).", "r²SCAN relaxation, 128 runs (164 atoms): 120 to 1,363 s each on 16 vCPUs (AMD EPYC, Intel Xeon).", "HSE06 single point, 4 runs (164 atoms): 431 to 812 s each on 16 vCPUs (AMD EPYC, Intel Xeon)."]}